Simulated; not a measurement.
{"formula": "Rb2MnF5", "space_group": "P4/mmm", "property": "band gap and magnetic moments under pressure", "method": {"name": "r²SCAN+U (U = 1.7 eV on Mn), from cells of slightly less and more volume with the shape and atoms relaxed, at 0 K", "program": "dft", "known_error": "In our tests of r²SCAN on nine mostly stiff crystals without moments, the gap's dE/d ln V was on average 1.0 eV from the measured one and its dE/dP 7 meV per GPa, though a soft crystal's error per GPa can be many times that, and those tests say nothing of a magnet's slopes."}, "notes": ["The remaining notes are on the crystal's structure and ground state.", "In our tests on five chlorides and bromides, the gap in r²SCAN with a U was up to 1.5 eV too narrow. We have tested no fluoride, whose gap may be several eV too narrow.", "r²SCAN+U can choose the wrong magnetic order, or give one to a crystal that really has none."], "caution": "Some of these results are doubtful; see the notes after them.", "structure": {"cell": {"a": 6.032, "c": 4.155}, "sites": [["Rb", "2e", 0, 0.5, 0.5], ["Mn", "1a", 0, 0, 0], ["F", "1b", 0, 0, 0.5], ["F", "4j", 0.2187, 0.2187, 0]], "relaxed_in": "r²SCAN+U (U = 1.7 eV on Mn)", "starting_structure": "a calculated one from the Materials Project"}, "values": {"gap_slope_with_pressure_meV_per_GPa": 12.6, "gap_slope_with_log_volume_eV": -0.28, "least_direct_gap_slope_with_log_volume_eV": -0.31, "log_moment_slope_with_log_volume": 0.02, "hydrostatic_bulk_modulus_GPa": 22.2}, "ground_state": {"method": "r²SCAN+U", "program": "dft", "energy_above_hull_meV_per_atom": 0, "band_gap_eV": 2.27, "magnetic_order": "antiferromagnetic"}, "notes_on_the_results": {"notes": ["With 2% less and more volume (steps of 0.02 in ln V), and the shape and atoms relaxed, in the same magnetic order, the pressure changes by +0.47 and −0.42 GPa, which is a bulk modulus of 22.2 GPa. Each 1% of volume changes a by 0.45% and c by 0.10%.", "The r²SCAN+U gap changes by +6 meV when squeezed and by −5 meV when stretched, so dE/d ln V is −0.28 eV and dE/dP is 12.6 meV per GPa.", "The least direct gap changes by +7 meV when squeezed and by −6 meV when stretched, so its dE/d ln V is −0.31 eV and its dE/dP is 14.1 meV per GPa.", "The integral of the spin density's size, which is 0.51 μB per atom, changes by −0.04% when squeezed and by +0.04% when stretched, so d ln m/d ln V is 0.02.", "A slope of under 1 eV in the volume is within the method's error, so even its sign is unsure."]}, "run_times": {"this_property": ["r²SCAN+U relaxation in a fixed cell, 5 runs (16 atoms, 5×5×5 k-mesh, spin-polarised): from 11 s (2 steps) to 18 s (3 steps) on 16 vCPUs (AMD EPYC), summing to 73 s.", "r²SCAN+U single point with band energies, 3 runs (16 atoms, 5×5×5 k-mesh, bands at 15 k-points, spin-polarised): 9 to 13 s each on 16 vCPUs (AMD EPYC), summing to 31 s.", "Together these used 28 vCPU-minutes."]}}